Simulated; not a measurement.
{"formula": "V2RuIr5", "space_group": "Amm2", "property": "Mössbauer parameters", "of": {"nucleus": "99Ru"}, "method": {"name": "r²SCAN", "program": "dft", "known_error": "In our tests its isomer shifts missed 11 measured ones by 0.06 mm/s on average, of a range of 1.9."}, "notes": ["The parameters are for atoms at rest. Velocities are for the γ ray of 89.4 keV. The coupling is eQVzz, for the excited level's tabulated quadrupole moment Q of +231 mb (Stone, IAEA, INDC(NDS)-0833, 2021).", "The isomer shift is against Ru metal, from the density at the nucleus by a straight line that is fitted to the measured shifts of 11 sites. Four of those are complex ions, which we calculated in salts of our own choice. We haven't compared this nucleus's calculated couplings with measured ones.", "Spin–orbit coupling is left out, which can move the gradients at and beside Ir. In our tests it moved some heavy elements' by next to nothing, and Bi's in Bi₂Se₃ by over half."], "structure": {"cell": {"a": 4.318, "b": 5.407, "c": 9.397}, "sites": [["V", "2a", 0, 0, 0], ["V", "2b", 0.5, 0, 0.3351], ["Ru", "2a", 0, 0, 0.4989], ["Ir", "2b", 0.5, 0, 0.8346], ["Ir", "4d", 0, 0.2491, 0.2512], ["Ir", "4e", 0.5, 0.2491, 0.0826]], "relaxed_in": "r²SCAN", "starting_structure": "a calculated one from the Open Quantum Materials Database"}, "values": {"sites": {"Ru": {"isomer_shift_mm_per_s": -0.07, "quadrupole_coupling_mm_per_s": -0.29, "Vzz_1e21_V_per_m2": -3.81, "asymmetry": 0.47, "Vzz_axis": "along a"}}}, "ground_state": {"method": "r²SCAN", "program": "dft", "energy_above_hull_meV_per_atom": 0, "magnetic_order": "none"}, "notes_on_the_results": {"notes": ["By Löwdin's projections, Ru's d orbitals hold 7.28 electrons, and dxy + dx²−y² − (dxz + dyz)/2 − dz² is −0.01, with z along the axis of Vzz. These counts move charge from anions to cations, so they compare only between sites with like neighbours, and to about 0.03 electron. A positive imbalance makes Vzz more positive, but uneven p orbitals, which aren't counted, often outweigh it."]}, "run_times": {"this_property": ["r²SCAN single point with electric field gradients, 2 runs (8 atoms): 29 s (1,728 k-points) and 47 s (3,510 k-points) on 16 vCPUs (AMD EPYC).", "r²SCAN single point (8 atoms, 864 k-points): 61 s on 4 vCPUs (AMD EPYC).", "Together these used 24 vCPU-minutes."]}}